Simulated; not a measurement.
{"formula": "Ba2NiAu6Ge", "space_group": "R-3m", "property": "Bader charges", "method": {"name": "r²SCAN, with Bader's analysis of the density", "program": "our DFT code", "known_error": "In our tests on over 100 crystals, our DFT code's and VASP's mean charges of an element differed by 0.01 e in the median, and by about 0.3 e at most, in perchlorates, where our DFT code's match a calculation with all the electrons."}, "notes": ["A Bader charge is not an oxidation state: in a salt it's usually smaller, and in an alloy it also counts how the atoms share the space.", "Our own script averages the atoms' charges, and gives any maximum of the density on a bond between two like atoms of a non-metal or metalloid to those atoms.", "Electrons between the atoms, as in an electride, count as an atom's unless the density has a maximum there.", "The values leave out spin–orbit coupling."], "structure": {"cell": {"a": 6.809, "c": 17.799}, "sites": [["Ba", "6c", 0, 0, 0.2809], ["Ni", "3a", 0, 0, 0], ["Au", "18h", 0.1414, 0.8586, 0.1043], ["Ge", "3b", 0, 0, 0.5]], "relaxed_in": "r²SCAN", "starting_structure": "a calculated one from the Alexandria database"}, "values": {"mean_charges_e": {"Ba": 1.43, "Ni": 0.19, "Au": -0.59, "Ge": 0.49}, "mean_basin_volumes_Å3": {"Ba": 26.9, "Ni": 12.8, "Au": 26.2, "Ge": 14.3}}, "ground_state": {"method": "r²SCAN", "program": "our DFT code", "energy_above_hull_meV_per_atom": 91, "magnetic_order": "none"}, "run_times": {"this_property": ["Our DFT code, r²SCAN single point with Bader charges (10 atoms, 432 k-points): 48 s on 4 vCPUs (Intel Xeon)."]}}